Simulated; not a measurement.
{"title": "Later ligand exchange, on amorphous SiO₂ with 4.1 OH per nm²: first BF₃ binds at O–H and loses F as HF; and in this step the grafted group loses F as HF to another O–H", "sort": "later ligand exchange", "process": "Steps of this sort occur in a precursor's half-cycle of atomic layer deposition. These molecules and this surface are one of many combinations that were calculated for comparison, and need not be a working process.", "equation": "O–H* + O–BF₂* → (O)₂BF* + HF", "notation": "A star marks what is bound to the surface. The atoms before a grafted atom count the surface's hydrogens that its ligands have taken, and it may be bonded to more.", "surface": "amorphous SiO₂ with 4.1 OH per nm², carrying the product of O–H* + BF₃ → O–BF₂* + HF. Its B atom is bonded to one O and one OH of the face's own", "molecules": ["BF₃, boron trifluoride", "HF, hydrogen fluoride"], "series": [{"series": "on amorphous SiO₂ with 4.1 OH per nm²: first BL₃ binds at O–H and loses L as HL; and in this step the grafted group loses L as HL to another O–H", "what_changes": "the ligand L", "here": "F"}], "method": {"slab": "The slab was cut from a glass that the learned potential PET-MAD-S 1.6 quenched from the melt, and that r²SCAN+rVV10 relaxed to zero stress. Its lower part is held, and the cut bonds there are capped with H or OH. That potential chose which silanols to condense, and annealed the top, and r²SCAN+rVV10 then chose among several forms. This is one patch of 1.5 nm² of one glass, whose sites differ from each other and from other patches'. It has strained small rings, and hollows about 5 Å deep. The first exchange was kept to silanols with another Si's within 3.2 Å, so that a second is in reach. For this record DFT relaxed all but the 34 held atoms of the slab's 103 (BSi₂₉H₁₁O₆₀F₂), in a periodic cell of 12.05 by 12.04 Å at 91° (1.45 nm²) that is 25 Å high. Any DFT that went into making the slab beforehand, as for its lattice constants, was done in our DFT code, another plane-wave PAW code.", "dft": "Plane-wave PAW DFT in VASP 6.6.1, with a cutoff of 500 eV, the Γ point alone, Gaussian smearing of 0.01 eV and a dipole correction. Each gas is one molecule in a box, at the same cutoff. The PAW datasets are VASP's B_GW, F_GW_new, H_GW, O_GW_new and Si, whose projectors are applied in real space on slabs. Structures were converged on r²SCAN+rVV10's own forces, to 0.03 eV/Å unless a doubt says otherwise, by our optimiser, in which a learned potential only chooses the next point. Each energy is then a single point from a fresh start, with its total moment held at a whole number. Where a closed shell on a slab had orbitals that polarise easily, or a narrow gap, a start with opposed moments was tried too, and a triplet if that won, if the gap was narrow or, in r²SCAN+rVV10, if one atom had filled and empty levels close together. A molecule with a small gap was tried at other total moments. Other methods began from r²SCAN+rVV10's moments, and on a slab kept an open shell's total. The lowest state is given, and that search can miss a lower one. The values in HSE06-D3(BJ), rev-vdW-DF2 and RPBE are such single points on r²SCAN+rVV10's structures, and not those methods' own minima or saddles. RPBE has no dispersion term, so can put a state that dispersion binds, as it does a large adsorbed molecule, far too high. Short launches in RPBE start each run, seed its spins, and print the charges of r²SCAN+rVV10's orbitals, which they then hold still. Their energies and forces, of which VASP can warn, aren't used.", "search": "Paths were searched with the potential PET-MAD (PET-MAD-S 1.6, learned from r²SCAN without spin), with D3(BJ) added. From 10 choices of reacting atoms it relaxed 197 poses with the bonds half made, tried to climb from 32 of them to saddles, and drove the bonds from 20 other starts, and found 26 paths, repeats included. The choices were of these sorts: at an OH bonded to one B and one Si, with that group's own hydrogen; at an OH bonded to one Si, with that group's own hydrogen; at an OH bonded to one B and one Si, with the proton of a neighbour, an OH bonded to one Si. A second learned potential made 169 further searches for saddles. The path that is given began as the second potential's proposal. 7 of the lowest paths were then tried in DFT. The record gives one that runs downhill from the gas if there is one, and otherwise the lowest, preferring those without side reactions. Each saddle has a negative curvature in DFT, and was followed down on both sides. A lower path, or another reaction altogether, may exist.", "clusters": "A value “on a cluster” is the slab's in HSE06-D3(BJ), plus the named method's less HSE06-D3(BJ)'s on H9BF2O3Si3, which is cut from each structure around the reacting atoms, with H on its 8 cut bonds. A gas is its own cluster. Those runs are PySCF's, all-electron and scalar-relativistic (X2C), with density fitting and no counterpoise correction. The functionals are in x2c-TZVPPall with added diffuse functions, and the VV10 and rVV10 terms are evaluated on densities that were converged without them. CCSD(T) is on restricted Hartree–Fock orbitals in x2c-TZVPPall, with a frozen core, and without the empty natural orbitals that MP2 and HSE06 hardly fill. MP2 adds those orbitals and the step to x2c-QZVPPall with diffuse functions, without extrapolating. Whatever the cluster leaves out, such as most of a molecule's binding by dispersion, stays the hybrid's. As a test of the cut, the change from r²SCAN+rVV10 to HSE06-D3(BJ) in the barrier differs by 0.03 eV between cluster and slab, or 3% of that value. In six other cases, ωB97M-V's values on a cluster lay a mean 0.07 eV (6%) from its values on the whole slab in our DFT code, mostly binding more, and 0.19 eV (25%) for one adsorption.", "zero_point_terms": "They are harmonic, from the vibrations of 7 atoms at and around the reacting bonds, with all the others held. Each is for r²SCAN+rVV10's own states, and needn't suit a method whose value is between others. DFT's are from central differences of 0.03 Å, which soften the turning of an X–H, so that a free H₂'s or HF's reads up to about 200i cm⁻¹. "}, "known_errors": ["This sort of step missed our check against measurements. Against 4 measured apparent activation energies, of silanes with silica's OH and of water with Al–CH₃, with zero-point terms added, r²SCAN+rVV10 was off by 0.27 eV on average (31% of their mean size), and too low in 2. On the same structures the error was 0.26 eV (30%) in HSE06-D3(BJ), 0.28 eV (33%) in rev-vdW-DF2, 0.48 eV (56%) in RPBE. Of 5 differences over 0.3 eV between those cases, r²SCAN+rVV10 had the right sign in 3, and was off by 0.45 eV (55%) on average. One reference was measured in supercritical CO₂, and one is our slope through two measured rates. No barrier of a metal precursor, or on a nitride, was checked. As a rough test of energies, one molecule's ligand exchanges in r²SCAN+rVV10 released this share of a whole cycle's measured heat, which includes the film's condensation: 72% for Al₂O₃. These checks, and any counts of repeated searches, are from calculations in our DFT code, another code. On our DFT code's structures for 81 cases, VASP's barriers and energies differed from that code's by a mean 0.016 eV in r²SCAN+rVV10 (1.4% of their mean size), by 0.009 eV or less in HSE06-D3(BJ) and RPBE (under 1%), and by 0.031 eV in rev-vdW-DF2 (3%). In the 38 quickest of 64 cases that were repeated whole, r²SCAN+rVV10's values differed by a median 0.013 eV (1%). But three of those searches ended with another path or site, and had values up to fourfold, or 1.5 eV, apart.", "In 97 random steps of this kind, searched with one potential, a second search with twice the tries found a path more than 0.1 eV lower, or one with no barrier, in 16, where barriers averaged 0.9 eV. Three slower ones hadn't ended, and neither search can find a mechanism that wasn't among its routes.", "In our DFT code, a finer k-mesh moved barriers and reaction energies by under 0.01 eV on average (under 1%), and by 0.17 eV at most.", "Energies are electronic ones, extrapolated to no smearing, with no zero-point, thermal or entropy terms and no spin–orbit coupling. They hold for this slab and coverage, and the slab's size wasn't varied for this case."], "reacting_bonds": {"site_and_mechanism": "at an OH bonded to one B and one Si, with that group's own hydrogen", "bonds_to_form": ["H98–F102"], "bonds_to_break": ["O96–H98"], "bonds_free_to_break_or_stay": ["B101–F102"]}, "outcome": "One saddle was found on the path.", "values": [{"quantity": "barrier", "definition": "The energy of the saddle less that of the surface before the step. The path itself starts 0.13 eV above the latter, and no barrier between those two was calculated.", "eV": {"r²SCAN+rVV10": 0.98, "CCSD(T) on a cluster": 1.16, "HSE06-D3(BJ)": 1.1, "rev-vdW-DF2": 0.96, "RPBE": 1.17, "ωB97M-V on a cluster": 1.09}, "agreement": "The slab's 3 methods with dispersion span 0.14 eV, or 14% of r²SCAN+rVV10's value.", "zero_point_term_to_add_eV": {"r²SCAN+rVV10": -0.09}}, {"quantity": "reverse barrier", "definition": "The energy of the saddle less that of the path's end.", "eV": {"r²SCAN+rVV10": 0.59, "CCSD(T) on a cluster": 0.67, "HSE06-D3(BJ)": 0.6, "rev-vdW-DF2": 0.53, "RPBE": 0.62, "ωB97M-V on a cluster": 0.63}, "agreement": "The slab's 3 methods with dispersion span 0.07 eV, or 12% of r²SCAN+rVV10's value.", "zero_point_term_to_add_eV": {"r²SCAN+rVV10": -0.06}}, {"quantity": "reaction energy", "definition": "The energy of the products apart less that of the surface before the step. It's negative where the step releases energy. The surface after was relaxed from this path's end, and may not be in its lowest form.", "eV": {"r²SCAN+rVV10": 0.87, "CCSD(T) on a cluster": 0.76, "HSE06-D3(BJ)": 0.75, "rev-vdW-DF2": 0.75, "RPBE": 0.24, "ωB97M-V on a cluster": 0.79}, "agreement": "The slab's 3 methods with dispersion agree on the sign, and span 0.12 eV, or 14% of r²SCAN+rVV10's value. RPBE, without dispersion, has the same sign as r²SCAN+rVV10.", "zero_point_term_to_add_eV": {"r²SCAN+rVV10": -0.12}}, {"quantity": "reaction energy to the lowest product found", "definition": "The same equation's energy, to the lowest product of a separate search over sites and conformers, which a learned potential proposed and DFT relaxed. No path to that product was calculated. This case's series take this value. Its route or site, before it relaxed: at an OH bonded to one B and one Si, with that group's own hydrogen. In it O96 is bonded to B101 and Si72; B101 is bonded to F102, O96 and O97.", "eV": {"r²SCAN+rVV10": 0.68, "HSE06-D3(BJ)": 0.55, "rev-vdW-DF2": 0.55, "RPBE": 0.02}, "agreement": "The slab's 3 methods with dispersion agree on the sign, and span 0.13 eV, or 19% of r²SCAN+rVV10's value."}, {"quantity": "reaction energy before anything leaves", "definition": "The energy of the path's end less that of the surface before the step.", "eV": {"r²SCAN+rVV10": 0.38, "CCSD(T) on a cluster": 0.49, "HSE06-D3(BJ)": 0.51, "rev-vdW-DF2": 0.43, "RPBE": 0.55, "ωB97M-V on a cluster": 0.47}, "agreement": "The slab's 3 methods with dispersion agree on the sign, and span 0.13 eV, or 34% of r²SCAN+rVV10's value. RPBE, without dispersion, has the same sign as r²SCAN+rVV10.", "zero_point_term_to_add_eV": {"r²SCAN+rVV10": -0.03}}, {"quantity": "desorption energy of what leaves", "definition": "The energy of the products apart less that of the path's end. It includes the surface's relaxation afterwards, and no barrier to it was searched for.", "eV": {"r²SCAN+rVV10": 0.49, "CCSD(T) on a cluster": 0.26, "HSE06-D3(BJ)": 0.25, "rev-vdW-DF2": 0.32, "RPBE": -0.31, "ωB97M-V on a cluster": 0.32}, "agreement": "The slab's 3 methods with dispersion agree on the sign, and span 0.24 eV, or 49% of r²SCAN+rVV10's value. RPBE, without dispersion, has the opposite sign to r²SCAN+rVV10.", "zero_point_term_to_add_eV": {"r²SCAN+rVV10": -0.09}}], "rate_constants": {"about": "log₁₀ of rates in s⁻¹ over one saddle at one site, by harmonic transition-state theory. Each takes its method's energies, and r²SCAN+rVV10's quantum vibrations of the atoms that the zero-point terms cover, with those under 50 cm⁻¹ raised to that. The spread is that of the methods with dispersion. It isn't the whole error, since tunnelling, other paths, anharmonic motion and the other atoms' entropy are left out. None is given where a barrier is too low for the theory, or from a molecule that the method binds by under 3kT. They haven't been checked against measurements, and aren't rates of growth or etching.", "tables": [{"of": "From the surface before the step over the saddle.", "rates": [{"celsius": 100, "log10_per_second": {"r²SCAN+rVV10": 0.3, "CCSD(T) on a cluster": -2.2, "HSE06-D3(BJ)": -1.4, "rev-vdW-DF2": 0.4, "RPBE": -2.4, "ωB97M-V on a cluster": -1.3}, "spread_in_decades": 2.6}, {"celsius": 200, "log10_per_second": {"r²SCAN+rVV10": 2.8, "CCSD(T) on a cluster": 0.8, "HSE06-D3(BJ)": 1.5, "rev-vdW-DF2": 2.9, "RPBE": 0.7, "ωB97M-V on a cluster": 1.5}, "spread_in_decades": 2.1}, {"celsius": 300, "log10_per_second": {"r²SCAN+rVV10": 4.4, "CCSD(T) on a cluster": 2.8, "HSE06-D3(BJ)": 3.3, "rev-vdW-DF2": 4.6, "RPBE": 2.7, "ωB97M-V on a cluster": 3.4}, "spread_in_decades": 1.8}, {"celsius": 400, "log10_per_second": {"r²SCAN+rVV10": 5.6, "CCSD(T) on a cluster": 4.2, "HSE06-D3(BJ)": 4.7, "rev-vdW-DF2": 5.7, "RPBE": 4.2, "ωB97M-V on a cluster": 4.7}, "spread_in_decades": 1.5}]}, {"of": "Backwards from the path's end over the saddle. The molecule can desorb instead, so this doesn't rank gases by how readily they react.", "rates": [{"celsius": 100, "log10_per_second": {"r²SCAN+rVV10": 4.8, "CCSD(T) on a cluster": 3.8, "HSE06-D3(BJ)": 4.8, "rev-vdW-DF2": 5.6, "RPBE": null, "ωB97M-V on a cluster": 4.4}, "spread_in_decades": 1.8}, {"celsius": 200, "log10_per_second": {"r²SCAN+rVV10": 6.3, "CCSD(T) on a cluster": 5.5, "HSE06-D3(BJ)": 6.3, "rev-vdW-DF2": 7.0, "RPBE": null, "ωB97M-V on a cluster": 6.0}, "spread_in_decades": 1.5}, {"celsius": 300, "log10_per_second": {"r²SCAN+rVV10": 7.3, "CCSD(T) on a cluster": 6.6, "HSE06-D3(BJ)": 7.2, "rev-vdW-DF2": 7.8, "RPBE": null, "ωB97M-V on a cluster": 7.0}, "spread_in_decades": 1.2}, {"celsius": 400, "log10_per_second": {"r²SCAN+rVV10": 7.9, "CCSD(T) on a cluster": 7.4, "HSE06-D3(BJ)": null, "rev-vdW-DF2": 8.4, "RPBE": null, "ωB97M-V on a cluster": 7.7}}]}]}, "notes": ["HSE06-D3(BJ)'s exact exchange is on VASP's coarser grid (PRECFOCK = Fast). "], "states": {"about": "All of these are r²SCAN+rVV10's, unless a key names another method. An atom's number is its place in the cell, and a bonded neighbour is any atom within about 1.3 times the sum of the covalent radii, which at a saddle can be a mere contact. Energies count from the surface before the step, with any arriving gas far away. An imaginary wavenumber is from DFT's curvature along a direction that the optimiser's model gave, so its size is roughly a lower limit. Stiff vibrations are the harmonic ones above 1300 cm⁻¹, of the atoms around the reacting bonds alone. A slab's gap and edges are those of the whole thin slab at its k-points, surface states and underside included, so they aren't the material's own. Where a molecule has no bound empty level, its LUMO is a state of its box. The dipole is the whole cell's, and is positive where its positive end is on top. Bader's charges are from VASP's smooth valence density, in basins that critic2 found, and in tests lay up to 0.23 e from those of our DFT code (about 6% of Si's, and 10% of H's). ", "in_order": [{"state": "the surface before the step", "is": "a minimum", "energy_eV": 0.0, "lengths_Å": {"H98–F102": 2.81, "O96–H98": 0.99, "B101–F102": 1.42}, "stiff_vibrations_per_cm": [1402, 3295], "bonded_neighbours_Å": {"O96": "H98 0.99, B101 1.64, Si72 1.67", "H98": "O96 0.99", "B101": "F103 1.34, F102 1.42, O97 1.41, O96 1.64", "F102": "B101 1.42"}, "bader_charges_e": {"O96": -1.5, "H98": 0.69, "B101": 2.47, "F102": -0.86}, "gap_eV": {"r²SCAN+rVV10": 6.32, "HSE06-D3(BJ)": 7.47}, "band_edges_from_the_vacuum_eV": {"r²SCAN+rVV10": {"highest_filled": -8.88, "lowest_empty": -2.56}, "HSE06-D3(BJ)": {"highest_filled": -9.83, "lowest_empty": -2.36}}, "dipole_e_Å": -1.03}, {"state": "the path's start", "is": "a minimum", "energy_eV": 0.13, "lengths_Å": {"H98–F102": 2.97, "O96–H98": 1.01, "B101–F102": 1.4}}, {"state": "the saddle", "is": "a saddle", "energy_eV": 0.98, "lengths_Å": {"H98–F102": 1.24, "O96–H98": 2.69, "B101–F102": 1.68}, "angles_deg": {"O96–H98–F102": 62, "B101–F102–H98": 99}, "imaginary_wavenumber_per_cm": 425, "stiff_vibrations_per_cm": [1385, 1634], "bonded_neighbours_Å": {"O96": "B101 1.40, Si72 1.61", "H98": "O63 1.15, F102 1.24", "B101": "F103 1.37, F102 1.68, O96 1.40, O97 1.41", "F102": "H98 1.24, B101 1.68"}, "bader_charges_e": {"O96": -1.62, "H98": 0.69, "B101": 2.46, "F102": -0.8}, "gap_eV": {"r²SCAN+rVV10": 6.2, "HSE06-D3(BJ)": 7.32}, "dipole_e_Å": -0.75, "other_bonds_since_the_reactants": "O63–H98 formed"}, {"state": "the path's end", "is": "a minimum", "energy_eV": 0.38, "lengths_Å": {"H98–F102": 0.95, "O96–H98": 3.12, "B101–F102": 2.49}, "stiff_vibrations_per_cm": [1324, 1427, 3410], "bonded_neighbours_Å": {"O96": "B101 1.35, Si72 1.62", "H98": "F102 0.95", "B101": "F103 1.35, O96 1.35, O97 1.35", "F102": "H98 0.95"}, "bader_charges_e": {"O96": -1.62, "H98": 0.86, "B101": 2.44, "F102": -0.9}, "gap_eV": {"r²SCAN+rVV10": 6.38, "HSE06-D3(BJ)": 7.5}, "dipole_e_Å": -0.6}, {"state": "the surface after the step", "is": "a minimum", "stiff_vibrations_per_cm": [1366, 1442], "bonded_neighbours_Å": {"O96": "B101 1.34, Si72 1.61", "B101": "F103 1.34, O96 1.34, O97 1.35"}, "bader_charges_e": {"O96": -1.63, "B101": 2.44}, "gap_eV": {"r²SCAN+rVV10": 6.35, "HSE06-D3(BJ)": 7.44}, "band_edges_from_the_vacuum_eV": {"r²SCAN+rVV10": {"highest_filled": -8.13, "lowest_empty": -1.77}, "HSE06-D3(BJ)": {"highest_filled": -9.06, "lowest_empty": -1.62}}, "dipole_e_Å": -0.35}, {"state": "the leaving gas", "is": "a molecule of HF", "lengths_Å": {"H98–F102": 0.92}, "stiff_vibrations_per_cm": [4055], "bonded_neighbours_Å": {"H98": "F102 0.92", "F102": "H98 0.92"}, "bader_charges_e": {"H98": 0.76, "F102": -0.76}, "homo_lumo_gap_eV": {"r²SCAN+rVV10": 9.71, "HSE06-D3(BJ)": 10.73}}]}, "structures": {"about": "Positions in Å of the reacting groups and the atoms that hold them, with the vacuum along +z. The slab is periodic in its plane, so two bonded atoms may be printed a cell apart. The minima and saddles are r²SCAN+rVV10's.", "the path's start": "O63 7.21 2.76 13.58; Si72 8.31 6.18 14.63; O96 8.42 4.55 14.99; O97 7.46 2.71 16.17; H98 7.95 4.01 14.28; B101 8.35 3.76 16.41; F102 9.68 3.37 16.62; F103 7.95 4.71 17.30", "the saddle": "O63 7.36 2.88 13.50; Si72 8.15 6.50 14.80; O96 7.67 5.34 15.81; O97 7.47 2.95 16.04; H98 8.19 3.59 13.83; B101 8.29 4.11 16.01; F102 9.13 3.96 14.55; F103 9.33 4.08 16.91", "the path's end": "O63 7.10 2.79 13.46; Si72 8.19 6.47 14.76; O96 7.64 5.26 15.68; O97 7.47 2.92 16.06; H98 9.30 4.04 13.35; B101 8.10 4.11 16.21; F102 9.63 4.13 14.23; F103 9.20 4.14 16.99"}, "run_times": ["search for the lowest product with the learned potential PET-MAD and D3(BJ), 2 runs (103 to 105 atoms): 476 to 662 s each on 16 vCPUs (AMD EPYC).", "first guesses at the step's saddles with the learned potential PET-MAD and D3(BJ), 2 runs (103 to 105 atoms): 404 to 658 s each on 16 vCPUs (AMD EPYC).", "relaxations with a learned potential, and not DFT, 2 runs (101 to 103 atoms): 37 to 91 s each on one shared H100.", "checks of the proposed structures with the learned potential PET-MAD and D3(BJ), 3 runs (103 to 105 atoms): 38 to 162 s each on 8 vCPUs (AMD EPYC, Intel Xeon).", "search for the step's paths with the learned potential PET-MAD and D3(BJ) (103 atoms): 4,898 s on 16 vCPUs (AMD EPYC).", "searches for saddles and their ends with a learned potential, and not DFT, 3 runs (103 atoms): 21 to 284 s each on one shared H100.", "single points of a molecule or a capped cluster in HSE06-D3(BJ), ωB97M-V, r²SCAN+rVV10, in a triple-zeta basis, in PySCF, 5 runs (2 to 18 atoms): 7 to 152 s each on 8 vCPUs (Intel Xeon).", "CCSD(T) of a molecule or a capped cluster in a triple-zeta basis, with MP2 in a quadruple-zeta one, in PySCF, 4 runs (16 to 18 atoms): 340 to 659 s each on 16 vCPUs (AMD EPYC).", "CCSD(T) of a molecule or a capped cluster in a triple-zeta basis, with MP2 in a quadruple-zeta one, in PySCF (2 atoms): 5 s on 8 vCPUs (Intel Xeon)."]}